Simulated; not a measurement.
{"formula": "CaPtF6", "space_group": "R-3", "property": "band gap under pressure", "method": {"name": "r²SCAN, from cells of slightly less and more volume with the shape and atoms relaxed, at 0 K", "program": "dft", "known_error": "In our tests of r²SCAN on nine mostly stiff crystals without moments, the gap's dE/d ln V was on average 1.0 eV from the measured one and its dE/dP 7 meV per GPa, though a soft crystal's error per GPa can be many times that."}, "notes": ["The slopes leave out spin–orbit coupling, which can change them.", "The remaining notes are on the crystal's structure and ground state.", "In our tests on compounds of Rh, Ir, Pd, Pt or Au with oxygen or a halogen, the gap in r²SCAN was typically 30 to 50% narrower than HSE06's, which may itself be too wide.", "With spin–orbit coupling a gap in r²SCAN is usually too narrow, so it needn't be nearer the real one than the gap without."], "caution": "Some of these results are doubtful; see the notes after them.", "values": {"gap_slope_with_pressure_meV_per_GPa": -3.0, "gap_slope_with_log_volume_eV": 0.05, "least_direct_gap_slope_with_log_volume_eV": -0.4, "hydrostatic_bulk_modulus_GPa": 16.3}, "structure": {"cell": {"a": 5.227, "c": 14.859}, "sites": [["Ca", "3a", 0, 0, 0], ["Pt", "3b", 0, 0, 0.5], ["F", "18f", 0.0328, 0.3677, 0.2437]], "relaxed_in": "r²SCAN", "starting_structure": "a measured one from the Crystallography Open Database"}, "ground_state": {"method": "r²SCAN", "program": "dft", "energy_above_hull_meV_per_atom": 0, "band_gap_eV": 3.25, "band_gap_with_spin_orbit_eV": 2.99, "magnetic_order": "none"}, "notes_on_the_results": {"notes": ["With 2% less and more volume (steps of 0.02 in ln V), and the shape and atoms relaxed, the pressure changes by +0.36 and −0.30 GPa, which is a bulk modulus of 16.3 GPa. Each 1% of volume changes a by 0.55% and c by −0.11%.", "The r²SCAN gap changes by −4 meV when squeezed and by −2 meV when stretched, so dE/d ln V is 0.05 eV and dE/dP is −3.0 meV per GPa. The two sides differ, so that slope is rough.", "The least direct gap changes by +8 meV when squeezed and by −8 meV when stretched, so its dE/d ln V is −0.40 eV and its dE/dP is 24.3 meV per GPa.", "Its elastic constants give a hydrostatic bulk modulus of 15.4 GPa instead, so the modulus and any slopes are rough.", "A slope of under 1 eV in the volume is within the method's error, so even its sign is unsure."]}, "run_times": {"this_property": ["r²SCAN relaxation in a fixed cell, 7 runs (8 atoms, 7×7×7 k-mesh): from 5 s (2 steps) to 23 s (4 steps) on 16 vCPUs, summing to 74 s.", "r²SCAN single point with band energies, 3 runs (8 atoms, 98 k-points, bands at 52 k-points): 4 to 5 s each on 4 vCPUs (AMD EPYC), summing to 14 s.", "Together these used 21 vCPU-minutes."]}}